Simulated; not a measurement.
{"formula": "Ag2PdCl5", "space_group": "Cmcm", "property": "band gap", "method": {"name": "HSE06, without phonons or spin–orbit coupling", "program": "dft", "known_error": "In our tests HSE06 closed several narrow gaps, of up to 0.3 eV, and an optical one of 0.75 eV. A zero can also be false where the real crystal has a lower symmetry."}, "notes": ["The calculation keeps the crystal's symmetry, so it could miss a gap that needs orbitals or charges to order, or atoms to pair."], "caution": "The crystal's structure or ground state is in some doubt; see the notes after the results.", "values": {"band_gap_eV": 0.0}, "structure": {"cell": {"a": 5.115, "b": 12.36, "c": 12.213}, "sites": [["Ag", "8f", 0, 0.1521, 0.0743], ["Pd", "4c", 0, 0.8051, 0.25], ["Cl", "4c", 0, 0.2978, 0.25], ["Cl", "8f", 0, 0.0602, 0.6185], ["Cl", "8f", 0, 0.3266, 0.6105]], "relaxed_in": "r²SCAN+rVV10", "starting_structure": "a calculated one from the Alexandria database"}, "ground_state": {"method": "r²SCAN+rVV10", "program": "dft", "energy_above_hull_meV_per_atom": 23, "band_gap_eV": 0.0, "magnetic_order": "none"}, "notes_on_the_results": {"notes": ["The remaining notes are on the crystal's structure and ground state.", "In our runs, under 1% of the halogen-rich crystals that began from a measured structure were metals without moments. So the real crystal may distort, split its valences or take moments, and have a gap, though HSE06 seldom opened one in such a metal's own structure."]}, "run_times": {"this_property": ["HSE06 single point with band energies (16 atoms, 81 k-points, bands at 9 k-points): 31 s on 32 vCPUs (AMD EPYC).", "HSE06 single point (16 atoms, 81 k-points): 23 s on 32 vCPUs (AMD EPYC).", "Together these used 29 vCPU-minutes."]}}